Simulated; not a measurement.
{"material": "Hf0.5Zr0.5O2 with Er on 6.25% of the cation sites and compensating vacancies on 1.56% of the O sites, as a (111) film at +2% biaxial strain", "wanted": "its permittivity, stiffness and piezoelectric constants", "series": ["Hf0.5Zr0.5O2 with 2 X on cation sites and 1 anion vacancy, in a cell of 32 formula units, as a (111) film at +2% strain: the element X changes", "Hf0.5Zr0.5O2 with 2 Er on cation sites and 1 anion vacancy, in a cell of 32 formula units, as a (111) film: the strain changes", "Fluorite oxides with 2 Er on cation sites and 1 anion vacancy, in a cell of 32 formula units, as a (111) film at +2% strain: the host changes"], "method": "Plane-wave PAW DFT in our DFT code, at 0 K, in a neutral periodic cell of 32 formula units, Hf15Zr15Er2O63, with a smooth cutoff centred at 570 eV (510 in HSE06). Structures were searched with the learned potential PET-MAD, and relaxed on the forces of r²SCAN+rVV10. The cations are in one fixed quasi-random arrangement. Vacancies and guest anions are on the lowest sites that a search of each stress-free phase found. The search for the tetragonal phase leans against forms in which Hf and Zr lose their eighth bond, so such a form can lie lower. The film is a bulk cell with no surfaces, whose plane is held at this strain from the same composition's stress-free polar phase (positive is tensile). It can stretch and shear out of that plane. The other phases are clamped to that plane, each in the lowest of the orientations that fit it best. One that wasn't found may last in an orientation that fits less well. The 4f shell of Er is held in the core. Values in r²SCAN, PBEsol and LDA are each relaxed again in that functional, on its own lattice. Gaps are between the last filled and the first empty level on four k-points that include Γ, after a search for lower electronic states, and HSE06's are on the r²SCAN+rVV10 structures. Optical permittivities and Born charges are by perturbation theory, on k-points that our DFT code refines. The ions' harmonic response, the stiffness and the Berry phases are by finite differences on the k-point (¼, ¼, ¼).", "definitions": "Permittivities are relative and at fixed strain, stiffnesses are at fixed field, and piezoelectric constants are the proper ones. All are those of one domain, with no part from moving walls, hopping defects or a change of phase. Axes 1, 2 and 3 are x, y and z, which lie along or near each cell's a, b and c. In the polar phase a is the long axis, and c points along the polarisation as counted from the fluorite structure. The tetragonal phase has a cell like the fluorite's, and its fourfold axis is that of its largest shift, which is usually a. d33f is along the normal of the film, with the plane across it clamped. A mean is a third of the trace. Stiffnesses are the slopes of the stress in the strained state, and C13 is that of σ3. The effective polar frequency is that at which one vibration with all the Born charges' strength would give the ions' part of the permittivity. The shifts are means along axis 3, for a field or a strain along it, and linearity is tested only there. Coordinations are Hoppe's effective ones.", "known_errors": ["Mean errors of r²SCAN+rVV10 against measurements at room temperature, with marks that were set beforehand: monoclinic and polar fluorites' static permittivity, 17% on 4 values (mark 25%); bulk yttria-stabilised zirconia's static permittivity, 21% on 4 values (mark 20%) and 44% on 1 change with doping, which misses; doped tetragonal and cubic films' static permittivity, 41% on 6 values (mark 25%), which misses; yttria-stabilised zirconia's optical permittivity, 9% on 1 value (mark 10%).", "For HfO2 and its alloys alone, the sizes were off by these amounts: static permittivity −31 to +145% (8 values).", "For ZrO2 and its alloys alone, the sizes were off by these amounts: static permittivity −11 to +27% (6 values); optical permittivity +9% (1 value).", "Laboratories differ by up to about half on these permittivities. Stiffnesses, piezoelectric constants, strained films and uncompensated vacancies weren't checked against measurements.", "Against denser k-meshes, in one or two doped cells, the semilocal permittivities, stiffnesses and e33 moved by 0.2% at most, and the shears' e by under 2%, but the one k-point splits tetragonal HfO2's two equal principal values by up to 6%.", "In 16 polar cells VASP, along our DFT code's patterns of shifts, differed on average by 2.9% in the ions' part of ε33, 3.7% in e33 and 0.6% in C33.", "In 3 doped hafnias, the standard deviation between two or three quasi-random arrangements was 0 to 2% in the monoclinic phase's mean static permittivity, 1 to 5% in the polar one's, 18 to 39% in the tetragonal one's and 7 to 43% in e33.", "In 5 doped zirconias, the standard deviation between two or three quasi-random arrangements was 0 to 1% in the monoclinic phase's mean static permittivity, 1 to 10% in the polar one's, 2 to 7% in the tetragonal one's and 3 to 32% in e33."], "doubts": ["Some of these results are doubtful; see the notes after them."], "phases": {"polar orthorhombic (Pca2₁)": {"mean_static_permittivity": {"r²SCAN+rVV10": 26.0, "r²SCAN": 27.2, "PBEsol": 27.7, "LDA": 25.9}, "static_permittivity_normal_to_the_film": {"r²SCAN+rVV10": 24.6, "r²SCAN": 25.5, "PBEsol": 26.1, "LDA": 24.9}, "static_permittivity_11_22_33": {"r²SCAN+rVV10": [21.2, 27.1, 29.9], "r²SCAN": [21.6, 28.6, 31.5], "PBEsol": [22.5, 29.3, 31.3], "LDA": [21.4, 27.2, 29.0]}, "mean_optical_permittivity": {"r²SCAN+rVV10": 4.81, "r²SCAN": 4.79, "PBEsol": 5.24, "LDA": 5.24}, "e33_C_per_m2": {"r²SCAN+rVV10": -1.3, "r²SCAN": -1.3, "PBEsol": -1.21, "LDA": -1.22}, "e31_C_per_m2": {"r²SCAN+rVV10": -2.08, "r²SCAN": -2.66, "PBEsol": -2.02, "LDA": -1.29}, "e32_C_per_m2": {"r²SCAN+rVV10": -1.83, "r²SCAN": -1.97, "PBEsol": -1.76, "LDA": -1.55}, "e15_C_per_m2": {"r²SCAN+rVV10": -0.3, "r²SCAN": -0.41, "PBEsol": -0.31, "LDA": -0.14}, "e24_C_per_m2": {"r²SCAN+rVV10": 0.71, "r²SCAN": 0.69, "PBEsol": 0.76, "LDA": 0.81}, "d33f_pm_per_V": {"r²SCAN+rVV10": 0.2, "r²SCAN": 0.18, "PBEsol": 0.66, "LDA": 1.17}, "C11_C22_C33_GPa": {"r²SCAN+rVV10": [307, 370, 370], "r²SCAN": [270, 364, 367], "PBEsol": [295, 355, 356], "LDA": [342, 379, 375]}, "C23_C13_C12_GPa": {"r²SCAN+rVV10": [113, 85, 112], "r²SCAN": [110, 71, 95], "PBEsol": [112, 85, 109], "LDA": [122, 106, 133]}, "C44_C55_C66_GPa": {"r²SCAN+rVV10": [79, 59, 100], "r²SCAN": [76, 49, 93], "PBEsol": [73, 54, 94], "LDA": [77, 64, 103]}, "gap_eV": {"r²SCAN+rVV10": 3.83, "r²SCAN": 3.9, "PBEsol": 3.44, "LDA": 3.41, "HSE06": 4.95}, "lattice_constants_A": {"r²SCAN+rVV10": [5.301, 5.098, 5.124], "r²SCAN": [5.318, 5.11, 5.138], "PBEsol": [5.291, 5.092, 5.117], "LDA": [5.242, 5.053, 5.075]}, "what_explains_them_in_r²SCAN+rVV10": {"angles_deg": [91.4, 91.5, 91.4], "volume_per_cation_site_A3": 34.58, "density_g_per_cm3": 8.085, "by_element": {"Er": {"coordination": 6.3, "bond_A": 2.264, "bader_charge_e": 2.21, "mean_born_charge_e": 3.91, "shift_against_O_pm_per_MV_per_cm": 1.37, "shift_against_O_pm_per_percent_of_strain": -1.55}, "Hf": {"coordination": 6.6, "bond_A": 2.141, "bader_charge_e": 2.73, "mean_born_charge_e": 5.22, "shift_against_O_pm_per_MV_per_cm": 1.01, "shift_against_O_pm_per_percent_of_strain": -0.97}, "Zr": {"coordination": 6.5, "bond_A": 2.149, "bader_charge_e": 2.69, "mean_born_charge_e": 5.29, "shift_against_O_pm_per_MV_per_cm": 1.12, "shift_against_O_pm_per_percent_of_strain": -0.97}, "O": {"coordination": 3.3, "bond_A": 2.15, "bader_charge_e": -1.36, "mean_born_charge_e": -2.63}}, "mean_stress_in_the_plane_GPa": 6.4, "anions'_mean_polar_shift_A": 0.249, "vacancies'_and_guest_anions'_sites": [{"what": "anion vacancy", "bonded_sites": ["Er", "Hf", "Zr"], "nearest_dopant_A": 2.1}], "effective_polar_frequency_per_cm": 276, "ions'_part_of_the_permittivity_33": {"linear": 25.1, "between fields of ±1 MV/cm": 25.1}, "with_the_ions_clamped": {"e33_C_per_m2": 0.57, "C33_GPa": 414}, "ions'_part_of_e33_C_per_m2": {"linear": -1.87, "between strains of ±0.5%": -1.87}}}, "tetragonal (P4₂/nmc)": {"orientation": "It has its fourfold axis at about 55° to the film's normal.", "mean_static_permittivity": {"r²SCAN+rVV10": 35.5, "r²SCAN": 35.1, "PBEsol": 36.8, "LDA": 56.9}, "static_permittivity_normal_to_the_film": {"r²SCAN+rVV10": 26.4, "r²SCAN": 29.6, "PBEsol": 28.3, "LDA": 25.2}, "static_permittivity's_principal_values": {"r²SCAN+rVV10": [19.8, 31.4, 55.4], "r²SCAN": [20.0, 36.4, 48.7], "PBEsol": [21.1, 33.8, 55.6], "LDA": [20.8, 29.6, 120.4]}, "mean_optical_permittivity": {"r²SCAN+rVV10": 4.83, "r²SCAN": 4.8, "PBEsol": 5.25, "LDA": 5.26}, "gap_eV": {"r²SCAN+rVV10": 4.35, "r²SCAN": 4.36, "PBEsol": 3.82, "LDA": 3.87, "HSE06": 5.48}, "lattice_constants_A": {"r²SCAN+rVV10": [5.126, 5.105, 5.224], "r²SCAN": [5.138, 5.116, 5.243], "PBEsol": [5.118, 5.098, 5.213], "LDA": [5.079, 5.062, 5.158]}, "share_of_Hf_and_Zr_with_eight_bonds_of_those_that_vacancies_allow": {"r²SCAN+rVV10": 0.38, "r²SCAN": 0.3, "PBEsol": 0.38, "LDA": 0.5}, "what_explains_them_in_r²SCAN+rVV10": {"angles_deg": [90.2, 92.3, 93.3], "volume_per_cation_site_A3": 34.09, "density_g_per_cm3": 8.202, "by_element": {"Er": {"coordination": 7.3, "bond_A": 2.313, "bader_charge_e": 2.23, "mean_born_charge_e": 3.95, "shift_against_O_pm_per_MV_per_cm": 0.6}, "Hf": {"coordination": 6.3, "bond_A": 2.126, "bader_charge_e": 2.73, "mean_born_charge_e": 5.18, "shift_against_O_pm_per_MV_per_cm": 0.61}, "Zr": {"coordination": 6.5, "bond_A": 2.15, "bader_charge_e": 2.69, "mean_born_charge_e": 5.32, "shift_against_O_pm_per_MV_per_cm": 0.58}, "O": {"coordination": 3.3, "bond_A": 2.146, "bader_charge_e": -1.36, "mean_born_charge_e": -2.63}}, "mean_stress_in_the_plane_GPa": 3.3, "anions'_mean_tetragonal_shift_along_a_b_c_A": [0.01, 0.04, 0.28], "vacancies'_and_guest_anions'_sites": [{"what": "anion vacancy", "bonded_sites": ["Hf", "Hf", "Zr", "Zr"], "nearest_dopant_A": 4.1}], "effective_polar_frequency_per_cm": 230, "ions'_part_of_the_permittivity_33": {"linear": 15.3, "between fields of ±1 MV/cm": 15.3}}}, "monoclinic (P2₁/c)": {"orientation": "It has its long axis (when stress-free) at about 55° to the film's normal, its twofold axis at about 55° to the film's normal and the normal within its obtuse angle.", "mean_static_permittivity": {"r²SCAN+rVV10": 19.2, "r²SCAN": 19.5, "PBEsol": 20.1, "LDA": 19.1}, "static_permittivity_normal_to_the_film": {"r²SCAN+rVV10": 19.7, "r²SCAN": 20.1, "PBEsol": 20.5, "LDA": 19.5}, "static_permittivity's_principal_values": {"r²SCAN+rVV10": [16.6, 20.2, 20.8], "r²SCAN": [16.5, 20.7, 21.3], "PBEsol": [17.0, 21.4, 21.9], "LDA": [16.4, 20.2, 20.7]}, "mean_optical_permittivity": {"r²SCAN+rVV10": 4.79, "r²SCAN": 4.76, "PBEsol": 5.2, "LDA": 5.21}, "gap_eV": {"r²SCAN+rVV10": 4.08, "r²SCAN": 4.2, "PBEsol": 3.67, "LDA": 3.58, "HSE06": 5.22}, "lattice_constants_A": {"r²SCAN+rVV10": [5.133, 5.326, 4.982], "r²SCAN": [5.155, 5.335, 4.996], "PBEsol": [5.128, 5.322, 4.971], "LDA": [5.077, 5.286, 4.93]}, "what_explains_them_in_r²SCAN+rVV10": {"angles_deg": [90.4, 95.1, 90.7], "volume_per_cation_site_A3": 33.91, "density_g_per_cm3": 8.245, "by_element": {"Er": {"coordination": 6.8, "bond_A": 2.256, "bader_charge_e": 2.2, "mean_born_charge_e": 3.88, "shift_against_O_pm_per_MV_per_cm": 0.44}, "Hf": {"coordination": 6.6, "bond_A": 2.121, "bader_charge_e": 2.71, "mean_born_charge_e": 5.16, "shift_against_O_pm_per_MV_per_cm": 0.55}, "Zr": {"coordination": 6.6, "bond_A": 2.135, "bader_charge_e": 2.67, "mean_born_charge_e": 5.24, "shift_against_O_pm_per_MV_per_cm": 0.6}, "O": {"coordination": 3.4, "bond_A": 2.13, "bader_charge_e": -1.35, "mean_born_charge_e": -2.6}}, "mean_stress_in_the_plane_GPa": -2.7, "vacancies'_and_guest_anions'_sites": [{"what": "anion vacancy", "bonded_sites": ["Hf", "Hf", "Zr"], "nearest_dopant_A": 3.5}], "effective_polar_frequency_per_cm": 338, "ions'_part_of_the_permittivity_33": {"linear": 15.3, "between fields of ±1 MV/cm": 15.3}}}}, "changes": {"from": "Hf0.5Zr0.5O2 with Er on 6.25% of the cation sites and compensating vacancies on 1.56% of the O sites, as a (111) film at 0% biaxial strain", "the polar phase's static permittivity normal to the film": {"r²SCAN+rVV10": 2.1, "r²SCAN": 2.3, "PBEsol": 2.3, "LDA": 2.4, "methods_agree_on_the_sign": "yes"}, "the polar phase's e33, in C/m²": {"r²SCAN+rVV10": 0.04, "r²SCAN": -0.14, "PBEsol": 0.02, "LDA": 0.2, "methods_agree_on_the_sign": "no"}, "the polar phase's d33 with its plane clamped, in pm/V": {"r²SCAN+rVV10": 2.13, "r²SCAN": 2.2, "PBEsol": 2.41, "LDA": 2.64, "methods_agree_on_the_sign": "yes"}, "the tetragonal phase's static permittivity normal to the film, with its fourfold axis at about 55° to the film's normal": {"r²SCAN+rVV10": -18.9, "r²SCAN": -13.2, "PBEsol": -15.0, "LDA": -12.2, "methods_agree_on_the_sign": "yes"}}, "r²SCAN+rVV10_structure_of_the_polar_phase": {"cell_A": [[10.6, -0.117, -0.136], [-0.132, 10.194, -0.136], [-0.132, -0.117, 10.246]], "fractional_positions": {"Er": "0.9868 0.9925 0.9978; 0.7677 0.4860 0.7416", "Hf": "0.9847 0.9894 0.5021; 0.0186 0.7579 0.2483; 0.9846 0.4899 0.4968; 0.0155 0.2587 0.7499; 0.7366 0.7580 0.5003; 0.7348 0.2551 0.4982; 0.4940 0.7599 0.7372; 0.5132 0.7572 0.2479; 0.4863 0.4891 0.0037; 0.4880 0.4878 0.5051; 0.5153 0.2560 0.7493; 0.2668 0.9947 0.2486; 0.2354 0.7570 0.0010; 0.2334 0.7596 0.4987; 0.2337 0.2610 0.0043", "Zr": "0.0161 0.7537 0.7465; 0.9851 0.4902 0.0004; 0.0152 0.2580 0.2474; 0.7656 0.9921 0.7456; 0.7682 0.9964 0.2570; 0.7396 0.7675 0.0174; 0.7655 0.4947 0.2516; 0.7365 0.2574 0.0022; 0.4839 0.9896 0.9974; 0.4836 0.9924 0.4979; 0.5140 0.2580 0.2477; 0.2597 0.9962 0.7515; 0.2692 0.4915 0.7531; 0.2683 0.4953 0.2533; 0.2339 0.2569 0.5010", "O": "0.8498 0.8510 0.8716; 0.8854 0.8562 0.6249; 0.8638 0.8578 0.3788; 0.8818 0.8543 0.1340; 0.9317 0.5987 0.8289; 0.8284 0.5961 0.5601; 0.9368 0.5923 0.3185; 0.8142 0.5918 0.0651; 0.8707 0.3471 0.8761; 0.8878 0.3541 0.6210; 0.8602 0.3591 0.3747; 0.8862 0.3641 0.1272; 0.9299 0.0913 0.8080; 0.8146 0.0867 0.5647; 0.9357 0.0941 0.3286; 0.8156 0.0997 0.0845; 0.6065 0.8562 0.8760; 0.6288 0.8868 0.6248; 0.6116 0.8893 0.3767; 0.6346 0.8987 0.1279; 0.5899 0.6419 0.6040; 0.6825 0.6601 0.3246; 0.5741 0.6560 0.0781; 0.6122 0.3919 0.8758; 0.6300 0.3795 0.6175; 0.6134 0.3948 0.3744; 0.6350 0.3927 0.1247; 0.6772 0.1493 0.8278; 0.5709 0.1516 0.5779; 0.6792 0.1582 0.3247; 0.5659 0.1584 0.0727; 0.3569 0.8583 0.8707; 0.3794 0.8630 0.6197; 0.3600 0.8585 0.3703; 0.3887 0.8588 0.1220; 0.4467 0.5950 0.8325; 0.3336 0.6051 0.5849; 0.4367 0.5986 0.3358; 0.3245 0.5965 0.0783; 0.3645 0.3579 0.8768; 0.3876 0.3601 0.6276; 0.3641 0.3619 0.3786; 0.3852 0.3598 0.1271; 0.4326 0.0902 0.8225; 0.3181 0.0960 0.5747; 0.4330 0.0945 0.3250; 0.3187 0.0926 0.0730; 0.1161 0.8838 0.8698; 0.1341 0.8936 0.6207; 0.1130 0.8932 0.3759; 0.1417 0.8877 0.1282; 0.1863 0.6522 0.8258; 0.0773 0.6544 0.5726; 0.1833 0.6580 0.3249; 0.0701 0.6598 0.0736; 0.1167 0.3927 0.8770; 0.1372 0.3947 0.6260; 0.1135 0.3927 0.3759; 0.1383 0.4006 0.1260; 0.1789 0.1575 0.8284; 0.0694 0.1577 0.5751; 0.1840 0.1576 0.3228; 0.0739 0.1703 0.0773"}}, "notes_on_the_results": {"doubts": ["In every method the tetragonal cell has distorted with the cell's own period, and only 30 to 50% of the Hf and Zr that could have eight bonds keep them. That can halve its permittivity.", "The methods disagree widely on the tetragonal phase's mean static permittivity: from 35.1 to 56.9."]}, "run_times": ["one phase's search with PET-MAD, and its r²SCAN+rVV10 relaxations in our DFT code, 6 runs (95 atoms): 651 to 2,450 s each on 8 vCPUs (AMD EPYC).", "one phase's r²SCAN+rVV10 relaxations in our DFT code as a clamped film, with starts and steps from PET-MAD, 3 runs (95 atoms): 277 to 439 s each on 8 vCPUs (Intel Xeon).", "r²SCAN+rVV10 relaxations and responses to fields and strains, for 3 phases, in our DFT code (95 atoms): 3,316 s on 16 vCPUs (Intel Xeon).", "the phases relaxed again in r²SCAN, in our DFT code, with steps from PET-MAD (95 atoms): 250 s on 8 vCPUs (Intel Xeon).", "r²SCAN relaxations and responses to fields and strains, for 3 phases, in our DFT code (95 atoms): 2,001 s on 16 vCPUs (Intel Xeon).", "the phases relaxed again in PBEsol, in our DFT code, with steps from PET-MAD (95 atoms): 350 s on 8 vCPUs (Intel Xeon).", "PBEsol relaxations and responses to fields and strains, for 3 phases, in our DFT code (95 atoms): 1,391 s on 16 vCPUs (AMD EPYC).", "the phases relaxed again in LDA, in our DFT code, with steps from PET-MAD (95 atoms): 436 s on 8 vCPUs (Intel Xeon).", "LDA relaxations and responses to fields and strains, for 3 phases, in our DFT code (95 atoms): 1,633 s on 16 vCPUs (Intel Xeon).", "HSE06 single points in our DFT code, with a search for lower electronic states (95 atoms): 2,122 s on 16 vCPUs (Intel Xeon)."]}